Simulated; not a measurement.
{"material": "amorphous Zr₄₅Si₂₉Ti₂₀Mo₆", "family": "amorphous metals", "design": {"base": "Zr", "second": "Ti", "second_percent": 20, "third": "Mo", "third_percent": 6, "fourth": "Si", "fourth_percent": 29}, "nominal_atomic_percent": {"Mo": 6.0, "Si": 29.0, "Ti": 20.0, "Zr": 45.0}, "method": "The learned potential PET-MAD-S 1.6 cooled 6 melts of about 100 atoms (starting temperature 2400 to 2600 K) at 27 to 28 K/ps, with its pressure corrected to DFT's, to 45% of their starting temperature, and then to 300 K in a few ps. r²SCAN then relaxed each glass's atoms and volume at 0 K. So fast a quench leaves more disorder than a real glass has, and the composition may really crystallise or unmix. VASP then calculated the cells in r²SCAN at one k-point, without spin. A cell counts as relaxed if no force is over 0.15 eV/Å. For the moduli, our DFT code relaxed the atoms of each cell further, to a tolerance of 0.01 eV/Å, in r²SCAN at one k-point, at VASP's volume and with spin treated as in VASP. In the cells that gave moduli, atoms moved by up to 0.76 Å, so some of the moduli are of a slightly different structure from the other values'. Our DFT code then relaxed the atoms again under each of six strains, at ±1%. A cell gives no moduli if an atom then moves by over 0.15 Å. The cells that stay elastic may be stiffer than the others. A standard error from two or three cells can be far too small. One k-point is coarse for a metal, so a finer mesh could move the moduli either way. The moduli are Voigt's averages, an upper bound. Neighbours are counted within the mean of their solid-angle shells, and their means are over the atoms. The mean bond length averages each kind of bond's median. In the list of neighbours alone, the pairs of Zr with any metal are instead counted up to the first minimum in each pair's radial distribution function, pooled over our metallic glasses: 4.04 Å for Mo–Zr, 4.06 Å for Ti–Zr and 4.18 Å for Zr–Zr. Those minima are broad, and cutoffs that were 0.1 Å shorter would lower the count around Zr by 2%. The longest of those pairs needn't touch. The solid-angle shells leave out a large atom's furthest neighbours, so the mean coordination number is under this list's average of 13.0, and the mean bond length is shorter than it would be over this list's pairs. Counts up to those minima weren't in the check against measurements. The formation energy is from the elements' crystals and molecules, whose runs had their own cutoff and k-meshes, with no correction.", "check_against_measurements": {"summary": "Against measurements on amorphous metals, this method's mean error, and its root-mean-square error in a change, were: density 3% high and 9% (31 cases); Young's modulus 9% low and 17% (58 cases, and 2 with no value). Over amorphous materials of all sorts, they were 1% high and 2% for 50 bond lengths, and 1% high and 13% for 53 coordination numbers. No formation energy or thermal conductivity was compared. Magnetisations were compared almost only for alloys rich in Fe, Co and Ni. The spins start parallel, so a dilute alloy can keep a moment here and really be no ferromagnet, as Co₄₅Y₅₅ did, with 0.12 T. Moduli for which DFT relaxed the atoms under strain, as here, weren't compared with measurements. In those that were, a learned potential proposed how the atoms shift, which relaxes them less fully, and so gives stiffer values. So this record's method is probably further below measured moduli, on average, than that comparison shows.", "properties": {"density": {"bar": "missed, with an error in a change of 9%, against a bar of 5.5% and 80% for predicting no change", "least_change_taken_as_resolved": "10%"}, "Young's modulus": {"bar": "unchecked", "least_change_taken_as_resolved": "22%"}}}, "caution": "Some of these results are doubtful; see the notes after them.", "density_g_per_cm3": {"mean": 5.726, "standard_error": 0.007, "cells": 6}, "youngs_modulus_gpa": {"mean": 116.949, "standard_error": 3.034, "cells": 3}, "mean_coordination": {"mean": 11.927, "standard_error": 0.039, "cells": 6}, "mean_bond_length_angstrom": {"mean": 2.991, "standard_error": 0.007, "cells": 6}, "formation_energy_ev_per_atom": {"mean": -0.442, "standard_error": 0.007, "cells": 6}, "reuss_lower_bound_on_youngs_modulus_gpa": 111.961, "neighbours": {"Mo": {"Mo": {"number": 0.667, "median_distance_angstrom": 3.044}, "Si": {"number": 2.917, "median_distance_angstrom": 2.624}, "Ti": {"number": 2.722, "median_distance_angstrom": 2.883}, "Zr": {"number": 6.25, "median_distance_angstrom": 3.091}}, "Si": {"Mo": {"number": 0.603, "median_distance_angstrom": 2.624}, "Si": {"number": 0.805, "median_distance_angstrom": 3.15}, "Ti": {"number": 2.213, "median_distance_angstrom": 2.672}, "Zr": {"number": 6.115, "median_distance_angstrom": 2.811}}, "Ti": {"Mo": {"number": 0.817, "median_distance_angstrom": 2.883}, "Si": {"number": 3.208, "median_distance_angstrom": 2.672}, "Ti": {"number": 2.2, "median_distance_angstrom": 2.952}, "Zr": {"number": 6.925, "median_distance_angstrom": 3.187}}, "Zr": {"Mo": {"number": 0.833, "median_distance_angstrom": 3.091}, "Si": {"number": 3.941, "median_distance_angstrom": 2.811}, "Ti": {"number": 3.078, "median_distance_angstrom": 3.187}, "Zr": {"number": 7.222, "median_distance_angstrom": 3.368}}}, "notes_on_the_results": {"remarks": ["Cell 1 gave no elastic constants. An atom moved by over 0.15 Å under a strain of 1%, which doesn't count as elastic.", "Cell 3 gave no elastic constants. An atom moved by over 0.15 Å under a strain of 1%, which doesn't count as elastic.", "Cell 6 gave no elastic constants. An atom moved by over 0.15 Å under a strain of 1%, which doesn't count as elastic.", "For Si–Si, over half of the pairs counted lie more than 0.4 Å beyond the sum of their covalent radii, so the figures may take in near contacts as well as bonds."]}, "run_times": ["tight r²SCAN relaxation in our DFT code, 6 runs (100 atoms): 35 to 124 s each on 16 vCPUs (AMD EPYC, Intel Xeon).", "r²SCAN relaxations in our DFT code at a strain of each sign, 26 runs (100 atoms): 68 to 209 s each on 16 vCPUs (AMD EPYC, Intel Xeon)."]}